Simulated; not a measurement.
{"formula": "K2SnCl6", "space_group": "P2_1/c", "property": "infrared spectrum", "method": {"name": "r²SCAN+rVV10, from the harmonic vibrations at Γ and the Born charges, with the response to a field in r²SCAN", "program": "dft", "known_error": "In our tests of r²SCAN on 200 measured infrared and Raman lines of 41 crystals, half of the frequencies were within 1.6% and nine in ten within 7%, soft ones worst, but no intensity was compared with a measurement."}, "notes": ["By symmetry, the optical modes are 12Ag + 12Bg, seen in Raman spectra alone; and 14Au + 13Bu, seen in infrared spectra alone.", "Only a few kinds of bond are examined in naming a mode's motion, so it may also stretch others.", "The lines are at their harmonic, transverse frequencies. Stability away from Γ wasn't calculated. Intensities are areas, averaged over directions and for a mole of the formula as it's written. A relative one has the largest as 100, and is null where symmetry forbids the line. Brackets give the direction of the field that is absorbed. Only the main shares of the kinetic energy are given.", "The values leave out spin–orbit coupling.", "The remaining notes are on the crystal's structure and ground state.", "The gap of a halide in r²SCAN+rVV10 is typically 25 to 35% too narrow, by our tests."], "caution": "Some of these results are doubtful; see the notes after them.", "structure": {"cell": {"a": 6.971, "b": 7.027, "c": 12.095, "beta": 124.76}, "sites": [["K", "4e", 0.2633, 0.044, 0.7514], ["Sn", "2a", 0, 0, 0], ["Cl", "4e", 0.1887, 0.0006, 0.2431], ["Cl", "4e", 0.2287, 0.7197, 0.0237], ["Cl", "4e", 0.3086, 0.2065, 0.0293]], "relaxed_in": "r²SCAN+rVV10", "starting_structure": "a calculated one from the Materials Project"}, "values": {"infrared_active_lines": 27, "strongest_line_cm-1": 306, "its_intensity_km_per_mol": 169, "total_intensity_km_per_mol": 1060, "highest_polar_longitudinal_frequency_cm-1": 334, "lines": [{"frequency_cm-1": 43, "symmetry": "Ag", "relative_intensity": null, "raman_active": true, "kinetic_energy": "Cl 54%, K 46%"}, {"frequency_cm-1": 45, "symmetry": "Au (∥ b)", "relative_intensity": 0, "raman_active": false, "kinetic_energy": "Cl 45%, Sn 36%, K 19%", "motion": "shifts SnCl₆ groups"}, {"frequency_cm-1": 48, "symmetry": "Bu (⊥ b)", "relative_intensity": 0, "raman_active": false, "kinetic_energy": "Cl 46%, Sn 40%", "motion": "shifts SnCl₆ groups"}, {"frequency_cm-1": 50, "symmetry": "Bg", "relative_intensity": null, "raman_active": true, "kinetic_energy": "Cl 82%, K 18%", "motion": "turns SnCl₆ groups"}, {"frequency_cm-1": 53, "symmetry": "Ag", "relative_intensity": null, "raman_active": true, "kinetic_energy": "Cl 99%", "motion": "turns SnCl₆ groups"}, {"frequency_cm-1": 53, "symmetry": "Bg", "relative_intensity": null, "raman_active": true, "kinetic_energy": "Cl 90%", "motion": "turns SnCl₆ groups"}, {"frequency_cm-1": 64, "symmetry": "Bg", "relative_intensity": null, "raman_active": true, "kinetic_energy": "Cl 63%, K 37%", "motion": "turns SnCl₆ groups"}, {"frequency_cm-1": 69, "symmetry": "Au (∥ b)", "relative_intensity": 0, "raman_active": false, "kinetic_energy": "Cl 45%, Sn 39%, K 16%", "motion": "shifts SnCl₆ groups"}, {"frequency_cm-1": 75, "symmetry": "Au (∥ b)", "relative_intensity": 0, "raman_active": false, "kinetic_energy": "K 64%, Cl 23%"}, {"frequency_cm-1": 76, "symmetry": "Ag", "relative_intensity": null, "raman_active": true, "kinetic_energy": "Cl 93%", "motion": "turns SnCl₆ groups"}, {"frequency_cm-1": 82, "symmetry": "Bu (⊥ b)", "relative_intensity": 17, "raman_active": false, "kinetic_energy": "K 73%, Cl 20%"}, {"frequency_cm-1": 82, "symmetry": "Au (∥ b)", "relative_intensity": 19, "raman_active": false, "kinetic_energy": "K 66%, Cl 24%"}, {"frequency_cm-1": 87, "symmetry": "Bg", "relative_intensity": null, "raman_active": true, "kinetic_energy": "K 71%, Cl 29%"}, {"frequency_cm-1": 89, "symmetry": "Ag", "relative_intensity": null, "raman_active": true, "kinetic_energy": "K 76%, Cl 24%"}, {"frequency_cm-1": 90, "symmetry": "Ag", "relative_intensity": null, "raman_active": true, "kinetic_energy": "K 93%"}, {"frequency_cm-1": 95, "symmetry": "Bu (⊥ b)", "relative_intensity": 31, "raman_active": false, "kinetic_energy": "K 76%"}, {"frequency_cm-1": 100, "symmetry": "Bu (⊥ b)", "relative_intensity": 21, "raman_active": false, "kinetic_energy": "K 55%, Cl 39%"}, {"frequency_cm-1": 100, "symmetry": "Bg", "relative_intensity": null, "raman_active": true, "kinetic_energy": "K 72%, Cl 28%"}, {"frequency_cm-1": 105, "symmetry": "Au (∥ b)", "relative_intensity": 16, "raman_active": false, "kinetic_energy": "K 59%, Cl 34%"}, {"frequency_cm-1": 111, "symmetry": "Ag", "relative_intensity": null, "raman_active": true, "kinetic_energy": "K 66%, Cl 34%"}, {"frequency_cm-1": 116, "symmetry": "Bu (⊥ b)", "relative_intensity": 1, "raman_active": false, "kinetic_energy": "Cl 98%", "motion": "bends SnCl₆ groups"}, {"frequency_cm-1": 117, "symmetry": "Au (∥ b)", "relative_intensity": 0, "raman_active": false, "kinetic_energy": "Cl 97%", "motion": "bends SnCl₆ groups"}, {"frequency_cm-1": 125, "symmetry": "Bu (⊥ b)", "relative_intensity": 2, "raman_active": false, "kinetic_energy": "Cl 92%", "motion": "bends SnCl₆ groups"}, {"frequency_cm-1": 125, "symmetry": "Bg", "relative_intensity": null, "raman_active": true, "kinetic_energy": "K 78%, Cl 22%"}, {"frequency_cm-1": 126, "symmetry": "Au (∥ b)", "relative_intensity": 0, "raman_active": false, "kinetic_energy": "Cl 75%, K 23%", "motion": "bends SnCl₆ groups"}, {"frequency_cm-1": 133, "symmetry": "Au (∥ b)", "relative_intensity": 0, "raman_active": false, "kinetic_energy": "Cl 78%, K 20%", "motion": "bends SnCl₆ groups"}, {"frequency_cm-1": 134, "symmetry": "Bu (⊥ b)", "relative_intensity": 3, "raman_active": false, "kinetic_energy": "Cl 73%, K 23%", "motion": "bends SnCl₆ groups"}, {"frequency_cm-1": 160, "symmetry": "Ag", "relative_intensity": null, "raman_active": true, "kinetic_energy": "Cl 98%", "motion": "bends SnCl₆ groups"}, {"frequency_cm-1": 164, "symmetry": "Bg", "relative_intensity": null, "raman_active": true, "kinetic_energy": "Cl 96%", "motion": "bends SnCl₆ groups"}, {"frequency_cm-1": 166, "symmetry": "Au (∥ b)", "relative_intensity": 37, "raman_active": false, "kinetic_energy": "Cl 68%, Sn 30%", "motion": "bends SnCl₆ groups"}, {"frequency_cm-1": 167, "symmetry": "Bu (⊥ b)", "relative_intensity": 33, "raman_active": false, "kinetic_energy": "Cl 69%, Sn 29%", "motion": "bends SnCl₆ groups"}, {"frequency_cm-1": 168, "symmetry": "Bu (⊥ b)", "relative_intensity": 61, "raman_active": false, "kinetic_energy": "Cl 67%, Sn 29%", "motion": "bends SnCl₆ groups"}, {"frequency_cm-1": 170, "symmetry": "Bg", "relative_intensity": null, "raman_active": true, "kinetic_energy": "Cl 99%", "motion": "bends SnCl₆ groups"}, {"frequency_cm-1": 170, "symmetry": "Au (∥ b)", "relative_intensity": 19, "raman_active": false, "kinetic_energy": "Cl 70%, Sn 26%", "motion": "bends SnCl₆ groups"}, {"frequency_cm-1": 171, "symmetry": "Bu (⊥ b)", "relative_intensity": 40, "raman_active": false, "kinetic_energy": "Cl 68%, Sn 26%", "motion": "bends SnCl₆ groups"}, {"frequency_cm-1": 171, "symmetry": "Ag", "relative_intensity": null, "raman_active": true, "kinetic_energy": "Cl 96%", "motion": "bends SnCl₆ groups"}, {"frequency_cm-1": 175, "symmetry": "Ag", "relative_intensity": null, "raman_active": true, "kinetic_energy": "Cl 95%", "motion": "bends SnCl₆ groups"}, {"frequency_cm-1": 175, "symmetry": "Au (∥ b)", "relative_intensity": 9, "raman_active": false, "kinetic_energy": "Cl 77%, Sn 18%", "motion": "bends SnCl₆ groups"}, {"frequency_cm-1": 177, "symmetry": "Bg", "relative_intensity": null, "raman_active": true, "kinetic_energy": "Cl 92%", "motion": "bends SnCl₆ groups"}, {"frequency_cm-1": 241, "symmetry": "Ag", "relative_intensity": null, "raman_active": true, "kinetic_energy": "Cl 100%", "motion": "stretches Sn–Cl antisymmetrically"}, {"frequency_cm-1": 242, "symmetry": "Ag", "relative_intensity": null, "raman_active": true, "kinetic_energy": "Cl 100%", "motion": "stretches Sn–Cl antisymmetrically"}, {"frequency_cm-1": 243, "symmetry": "Bg", "relative_intensity": null, "raman_active": true, "kinetic_energy": "Cl 100%", "motion": "stretches Sn–Cl antisymmetrically"}, {"frequency_cm-1": 274, "symmetry": "Bg", "relative_intensity": null, "raman_active": true, "kinetic_energy": "Cl 99%", "motion": "stretches Sn–Cl antisymmetrically"}, {"frequency_cm-1": 304, "symmetry": "Bg", "relative_intensity": null, "raman_active": true, "kinetic_energy": "Cl 100%", "motion": "stretches Sn–Cl symmetrically"}, {"frequency_cm-1": 306, "symmetry": "Au (∥ b)", "relative_intensity": 97, "raman_active": false, "kinetic_energy": "Cl 71%, Sn 29%", "motion": "stretches Sn–Cl antisymmetrically"}, {"frequency_cm-1": 306, "symmetry": "Bu (⊥ b)", "relative_intensity": 100, "raman_active": false, "kinetic_energy": "Cl 72%, Sn 28%", "motion": "stretches Sn–Cl antisymmetrically"}, {"frequency_cm-1": 307, "symmetry": "Bu (⊥ b)", "relative_intensity": 20, "raman_active": false, "kinetic_energy": "Cl 71%, Sn 29%", "motion": "stretches Sn–Cl antisymmetrically"}, {"frequency_cm-1": 309, "symmetry": "Au (∥ b)", "relative_intensity": 11, "raman_active": false, "kinetic_energy": "Cl 71%, Sn 28%", "motion": "stretches Sn–Cl antisymmetrically"}, {"frequency_cm-1": 310, "symmetry": "Ag", "relative_intensity": null, "raman_active": true, "kinetic_energy": "Cl 100%", "motion": "stretches Sn–Cl symmetrically"}, {"frequency_cm-1": 311, "symmetry": "Bu (⊥ b)", "relative_intensity": 88, "raman_active": false, "kinetic_energy": "Cl 72%, Sn 28%", "motion": "stretches Sn–Cl antisymmetrically"}, {"frequency_cm-1": 316, "symmetry": "Au (∥ b)", "relative_intensity": 0, "raman_active": false, "kinetic_energy": "Cl 70%, Sn 30%", "motion": "stretches Sn–Cl antisymmetrically"}]}, "ground_state": {"method": "r²SCAN+rVV10", "program": "dft", "energy_above_hull_meV_per_atom": 0, "magnetic_order": "none"}, "notes_on_the_results": {"notes": ["The second strongest line, at 306 cm⁻¹, is 97% as strong as the strongest, so a small error could make them change places.", "The Born charges, as means over directions and each element's atoms, are 1.21 for K, 3.50 for Sn and −0.99 for Cl. A line's dipole needn't follow from the mean Born charges, since their principal values run from −1.47 to −0.73 for Cl."]}, "run_times": {"this_property": ["r²SCAN+rVV10 finite-difference Γ-point phonons with their ground state (18 atoms, 24 k-points): 2.6 min on 16 vCPUs (Intel Xeon).", "r²SCAN DFPT permittivity and Born charges with their ground state (18 atoms, 24 k-points, further k-points of its own for the field's response): 17 s on 16 vCPUs (AMD EPYC).", "Together these used 46 vCPU-minutes."]}}